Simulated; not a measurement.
{"formula": "ScCu9Sn2", "space_group": "R-3m", "property": "Bader charges", "method": {"name": "r²SCAN, with Bader's analysis of the density", "program": "our DFT code", "known_error": "In our tests on over 100 crystals, our DFT code's and VASP's mean charges of an element differed by 0.01 e in the median, and by about 0.3 e at most, in perchlorates, where our DFT code's match a calculation with all the electrons."}, "notes": ["Sites are numbered by element in the order of the structure's list, and are given only where an element's atoms differ by 0.05 e or more.", "A Bader charge is not an oxidation state: in a salt it's usually smaller, and in an alloy it also counts how the atoms share the space.", "Our own script averages the atoms' charges, and gives any maximum of the density on a bond between two like atoms of a non-metal or metalloid to those atoms.", "Electrons between the atoms, as in an electride, count as an atom's unless the density has a maximum there.", "The values leave out spin–orbit coupling.", "The remaining notes are on the crystal's structure and ground state.", "r²SCAN puts grey tin, the reference for Sn, about 0.1 eV per atom too far below white tin, the metal (against the real difference in Mehl et al., arXiv:2010.07168). So a metal's formation energy can be about 0.1 eV too high for each Sn atom, as our fit to measured intermetallics also finds, with a wide scatter. That changes its energy above the hull only where elemental Sn is a competing phase."], "values": {"mean_charges_e": {"Sc": 1.65, "Cu": -0.23, "Sn": 0.2}, "charges_of_unlike_sites_e": {"Cu1": -0.13, "Cu2": -0.35, "Cu3": -0.2}, "mean_basin_volumes_Å3": {"Sc": 11.7, "Cu": 13.2, "Sn": 20.0}}, "structure": {"cell": {"a": 4.96, "c": 24.049}, "sites": [["Sc", "3a", 0, 0, 0], ["Cu", "3b", 0, 0, 0.5], ["Cu", "6c", 0, 0, 0.3337], ["Cu", "18h", 0.1653, 0.8347, 0.2504], ["Sn", "6c", 0, 0, 0.138]], "relaxed_in": "r²SCAN", "starting_structure": "a calculated one from the Alexandria database"}, "ground_state": {"method": "r²SCAN", "program": "our DFT code", "energy_above_hull_meV_per_atom": 91, "magnetic_order": "none"}, "run_times": {"this_property": ["Our DFT code, r²SCAN single point with Bader charges (12 atoms, 500 k-points): 61 s on 4 vCPUs (Intel Xeon)."]}}